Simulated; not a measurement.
{"material": "In(101) on Si₃N₄(10−10) (α-silicon nitride structure)", "family": "metal films on covalent crystals", "design": {"metal": "In(101)", "substrate": "alpha-Si3N4(10-10)"}, "interface": "In(101) on Si₃N₄(10−10) (α-silicon nitride structure)", "metal_structure": "body-centred tetragonal", "model": "A clean film on a clean face, at 0 K. It is strained to a common cell with at least six of its atoms to a layer, and never to a smaller one or a multiple of that, even where the two lattices match, so it usually meets the face at many different sites. The work of adhesion is the work to part them, or twice the metal's surface energy if that is less. The contact angle follows from it by the Young–Dupré equation.", "method": "r²SCAN+rVV10 with PAW, in the DFT code. The learned potential PET-MAD searched for the face's reconstruction and the film's placing, and DFT relaxed the lowest that it found, with the ceramic's lower half held and the film's outer layers rigid. There is no dipole correction. The search had left different reconstructions on the slab's top and its underside, and the film was laid on each. The first is the top's, and the second is the underside's, copied to the top. The work is counted from the more stable interface, which is the first, to the lower of the two bare slabs and of the two free films. The structures, the distances and the work before the sides relax are that interface's. The ceramic's surface energy is that of a slab with the lower of those two reconstructions on both sides, by r²SCAN+rVV10, with its own PAW datasets and a smooth cutoff centred on 510 eV. Each material's crystal, the ceramic's surface energy and the metal's were calculated once beforehand, and aren't among this design's timed runs. The crystals are from the DFT code, and a surface energy whose method isn't given above is from the DFT code.", "check_against_measurements": {"summary": "This method failed its check. The work of adhesion was compared with published wetting, mostly read at second hand. Nearly all is of liquid drops, whose works were divided by 0.78, the median ratio of the liquids' measured tensions to the calculated surface energies. On 27 pairs, changes were 0.65 J/m² off, where 0.45 was allowed and predicting none gives 0.61, and the values were 0.7 J/m² too high on average, perhaps because the measured faces were oxidised. Changes of metal on one crystal were 0.44 off, against 0.70, and changes of crystal 0.92, against 0.36. The angle was not scored, and the height and the barrier are unchecked. Only six of the listed crystals were compared, and no film of Sb, Bi or a compound.", "properties": {}}, "caution": "Some of these results are doubtful; see the notes after them.", "work_of_adhesion_J_per_m2": null, "work_to_part_J_per_m2": 1.19, "work_to_part_before_sides_relax_J_per_m2": 2.42, "work_to_part_by_PET_MAD_J_per_m2": null, "given_back_as_sides_relax_J_per_m2": null, "contact_angle_degrees": null, "metal_surface_energy_J_per_m2": 0.52, "ceramic_surface_energy_mean_of_both_faces_J_per_m2": 2.9, "first_layer_above_highest_ceramic_atom_angstrom": 2.47, "first_layer_to_nearest_ceramic_atom": {"In–Si": {"least_angstrom": 2.61, "mean_angstrom": 3.53, "film_atoms": 10, "film_atoms_near_the_least": 3, "near_means_within_angstrom": 0.35}, "In–N": {"least_angstrom": 2.14, "mean_angstrom": 3.49, "film_atoms": 10, "film_atoms_near_the_least": 2, "near_means_within_angstrom": 0.35}}, "in_the_top_angstrom_of_a_cell_of_the_bare_face": "5 N and 3 Si, for the reconstruction under the film", "area_angstrom2": 86.9, "film_principal_strains": [-0.0407, -0.046], "angle_as_laid_between_film_shortest_in_plane_bond_and_face_shortest_repeat_degrees": 90.0, "k_mesh": [5, 2, 1], "electron_barrier_with_HSE06_edges_eV": 3.51, "ceramic_HSE06_gap_on_its_mesh_eV": 6.14, "barrier_range_over_the_middle_atoms_eV": 0.86, "barrier_definition": "The bulk's HSE06 conduction edge, lined up on the electrostatic potential at the slab's middle atoms, less the slab's r²SCAN+rVV10 Fermi level. The range is the span of those atoms' line-ups. That span is between single sites of a thin, relaxed slab, and isn't the mean's error. In 173 test designs the innermost atoms alone moved the mean by at most about 0.25 eV.", "crystals": ["Si₃N₄ is indexed in P31c, with a = 7.742 Å, c = 5.614 Å, as DFT relaxed it. It started from the Materials Project's entry mp-2245, which PET-MAD relaxed first."], "structure_relaxed_by_PET_MAD": {"cell_angstrom": [[0.0, 5.614, 0.0], [-15.484, 0.0, 0.0], [0.0, 0.0, 34.595]], "elements": ["Si", "Si", "Si", "Si", "N", "N", "N", "N", "N", "N", "N", "N", "N", "N", "Si", "Si", "Si", "Si", "Si", "Si", "Si", "Si", "N", "N", "N", "N", "N", "N", "N", "N", "N", "N", "N", "N", "Si", "Si", "Si", "Si", "Si", "Si", "Si", "Si", "N", "N", "N", "N", "N", "N", "N", "N", "N", "N", "Si", "Si", "Si", "Si", "Si", "Si", "Si", "Si", "N", "N", "N", "N", "N", "N", "N", "N", "N", "N", "Si", "Si", "Si", "Si", "Si", "Si", "Si", "Si", "N", "N", "N", "N", "N", "N", "N", "N", "N", "N", "N", "N", "Si", "Si", "Si", "Si", "Si", "Si", "Si", "Si", "N", "N", "N", "N", "N", "N", "N", "N", "N", "N", "Si", "Si", "Si", "Si", "In", "In", "In", "In", "In", "In", "In", "In", "In", "In", "In", "In", "In", "In", "In", "In", "In", "In", "In", "In", "In", "In", "In", "In", "In", "In", "In", "In", "In", "In", "In", "In", "In", "In", "In", "In", "In", "In", "In", "In"], "positions_angstrom": [[-2.397, 2.64, 6.534], [-10.139, 2.64, 6.534], [-4.316, 4.49, 6.71], [-12.058, 4.49, 6.71], [-6.486, 2.674, 5.5], [-14.228, 2.674, 5.5], [-5.366, 0.078, 5.989], [-13.108, 0.078, 5.989], [-3.924, 2.968, 5.928], [-11.666, 2.968, 5.928], [-1.309, 1.409, 6.053], [-9.051, 1.409, 6.053], [-1.311, 3.94, 6.152], [-9.053, 3.94, 6.152], [-0.106, 2.694, 6.346], [-7.848, 2.694, 6.346], [-1.415, 5.501, 6.854], [-9.157, 5.501, 6.854], [-6.213, 0.022, 7.577], [-13.955, 0.022, 7.577], [-5.227, 1.82, 6.013], [-12.969, 1.82, 6.013], [-3.04, 5.444, 7.486], [-10.782, 5.444, 7.486], [-5.354, 4.26, 8.086], [-13.096, 4.26, 8.086], [-0.1, 5.583, 8.052], [-7.843, 5.583, 8.052], [-15.394, 2.735, 8.14], [-7.652, 2.735, 8.14], [-5.274, 1.491, 8.033], [-13.016, 1.491, 8.033], [-2.644, 2.432, 8.268], [-10.386, 2.432, 8.268], [-3.626, 1.061, 8.594], [-11.368, 1.061, 8.594], [-6.079, 2.876, 8.725], [-13.822, 2.876, 8.725], [-1.23, 2.677, 9.21], [-8.972, 2.677, 9.21], [-0.337, 5.523, 9.775], [-8.079, 5.523, 9.775], [-1.194, 1.302, 10.279], [-8.936, 1.302, 10.279], [-1.208, 4.09, 10.213], [-8.95, 4.09, 10.213], [-3.872, 0.802, 10.279], [-11.614, 0.802, 10.279], [-6.017, 2.644, 10.432], [-13.76, 2.644, 10.432], [-6.566, 5.425, 10.652], [-14.308, 5.425, 10.652], [-5.442, 1.1, 10.974], [-13.184, 1.1, 10.974], [-2.522, 1.1, 11.358], [-10.264, 1.1, 11.358], [-6.393, 3.907, 11.523], [-14.135, 3.907, 11.523], [-1.605, 3.892, 11.889], [-9.323, 3.877, 11.892], [-2.736, 2.62, 12.203], [-10.49, 2.616, 12.191], [-2.225, 5.411, 12.444], [-9.956, 5.403, 12.446], [-15.492, 3.652, 12.57], [-7.749, 3.569, 12.548], [-5.081, 1.32, 12.66], [-12.847, 1.294, 12.683], [-5.122, 4.124, 12.687], [-12.89, 4.108, 12.731], [-4.21, 2.746, 13.153], [-11.935, 2.725, 13.143], [-5.2, 5.548, 13.664], [-12.861, 5.528, 13.701], [-2.287, 5.552, 14.155], [-9.945, 5.511, 14.168], [-7.539, 3.884, 14.239], [-15.311, 3.912, 14.254], [-6.739, 5.431, 14.429], [-14.394, 5.429, 14.697], [-1.453, 4.155, 14.77], [-9.178, 4.082, 14.762], [-3.872, 5.583, 14.758], [-11.542, 5.506, 14.784], [-3.938, 2.804, 14.887], [-11.644, 2.711, 14.85], [-1.486, 1.39, 14.623], [-9.148, 1.31, 14.706], [-6.764, 2.633, 15.155], [-14.522, 2.644, 15.141], [-7.542, 1.083, 15.283], [-15.426, 1.189, 15.233], [-2.293, 2.764, 15.413], [-9.978, 2.68, 15.41], [-5.283, 2.812, 16.056], [-12.97, 2.662, 15.98], [-4.102, 5.584, 16.465], [-11.72, 5.464, 16.508], [-5.126, 1.303, 16.907], [-12.893, 1.125, 16.802], [-5.272, 4.347, 16.912], [-12.958, 4.183, 16.853], [-0.082, 0.519, 16.862], [-7.738, 0.52, 16.929], [-2.034, 2.494, 17.066], [-9.876, 2.398, 17.078], [-2.725, 5.41, 17.396], [-10.402, 5.3, 17.467], [-1.563, 0.974, 17.663], [-9.261, 0.917, 17.658], [-6.229, 5.718, 17.602], [-14.059, 5.475, 16.683], [-8.985, 6.545, 20.312], [-7.816, 9.248, 20.726], [-12.716, 8.749, 20.388], [-10.264, 9.231, 18.805], [-16.579, 6.648, 20.285], [-15.552, 9.474, 20.635], [-19.142, 6.313, 21.901], [-18.1, 9.35, 18.715], [-6.059, 6.055, 20.195], [-20.217, 8.895, 20.584], [-9.411, 6.723, 23.322], [-7.559, 9.185, 23.658], [-11.779, 5.938, 21.149], [-10.72, 9.626, 23.514], [-14.014, 4.774, 23.31], [-12.873, 7.559, 23.442], [-17.14, 4.716, 23.413], [-15.972, 7.532, 23.212], [-21.667, 6.256, 23.607], [-19.799, 8.889, 23.65], [-8.062, 4.767, 26.396], [-6.513, 7.574, 26.396], [-11.158, 4.767, 26.396], [-9.61, 7.574, 26.396], [-14.255, 4.767, 26.396], [-12.707, 7.574, 26.396], [-17.352, 4.767, 26.396], [-15.804, 7.574, 26.396], [-20.449, 4.767, 26.396], [-18.9, 7.574, 26.396], [-9.61, 3.65, 29.095], [-8.062, 6.457, 29.095], [-12.707, 3.65, 29.095], [-11.158, 6.457, 29.095], [-15.804, 3.65, 29.095], [-14.255, 6.457, 29.095], [-18.9, 3.65, 29.095], [-17.352, 6.457, 29.095], [-6.513, 3.65, 29.095], [-20.449, 6.457, 29.095]]}, "structure_relaxed_by_DFT": {"cell_angstrom": [[0.0, 5.614, 0.0], [-15.484, 0.0, 0.0], [0.0, 0.0, 34.595]], "elements": ["Si", "Si", "Si", "Si", "N", "N", "N", "N", "N", "N", "N", "N", "N", "N", "Si", "Si", "Si", "Si", "Si", "Si", "Si", "Si", "N", "N", "N", "N", "N", "N", "N", "N", "N", "N", "N", "N", "Si", "Si", "Si", "Si", "Si", "Si", "Si", "Si", "N", "N", "N", "N", "N", "N", "N", "N", "N", "N", "Si", "Si", "Si", "Si", "Si", "Si", "Si", "Si", "N", "N", "N", "N", "N", "N", "N", "N", "N", "N", "Si", "Si", "Si", "Si", "Si", "Si", "Si", "Si", "N", "N", "N", "N", "N", "N", "N", "N", "N", "N", "N", "N", "Si", "Si", "Si", "Si", "Si", "Si", "Si", "Si", "N", "N", "N", "N", "N", "N", "N", "N", "N", "N", "Si", "Si", "Si", "Si", "In", "In", "In", "In", "In", "In", "In", "In", "In", "In", "In", "In", "In", "In", "In", "In", "In", "In", "In", "In", "In", "In", "In", "In", "In", "In", "In", "In", "In", "In", "In", "In", "In", "In", "In", "In", "In", "In", "In", "In"], "positions_angstrom": [[-2.397, 2.64, 6.534], [-10.139, 2.64, 6.534], [-4.316, 4.49, 6.71], [-12.058, 4.49, 6.71], [-6.486, 2.674, 5.5], [-14.228, 2.674, 5.5], [-5.366, 0.078, 5.989], [-13.108, 0.078, 5.989], [-3.924, 2.968, 5.928], [-11.666, 2.968, 5.928], [-1.309, 1.409, 6.053], [-9.051, 1.409, 6.053], [-1.311, 3.94, 6.152], [-9.053, 3.94, 6.152], [-0.106, 2.694, 6.346], [-7.848, 2.694, 6.346], [-1.415, 5.501, 6.854], [-9.157, 5.501, 6.854], [-6.213, 0.022, 7.577], [-13.955, 0.022, 7.577], [-5.227, 1.82, 6.013], [-12.969, 1.82, 6.013], [-3.04, 5.444, 7.486], [-10.782, 5.444, 7.486], [-5.354, 4.26, 8.086], [-13.096, 4.26, 8.086], [-0.1, 5.583, 8.052], [-7.843, 5.583, 8.052], [-15.394, 2.735, 8.14], [-7.652, 2.735, 8.14], [-5.274, 1.491, 8.033], [-13.016, 1.491, 8.033], [-2.644, 2.432, 8.268], [-10.386, 2.432, 8.268], [-3.626, 1.061, 8.594], [-11.368, 1.061, 8.594], [-6.079, 2.876, 8.725], [-13.822, 2.876, 8.725], [-1.23, 2.677, 9.21], [-8.972, 2.677, 9.21], [-0.337, 5.523, 9.775], [-8.079, 5.523, 9.775], [-1.194, 1.302, 10.279], [-8.936, 1.302, 10.279], [-1.208, 4.09, 10.213], [-8.95, 4.09, 10.213], [-3.872, 0.802, 10.279], [-11.614, 0.802, 10.279], [-6.017, 2.644, 10.432], [-13.76, 2.644, 10.432], [-6.566, 5.425, 10.652], [-14.308, 5.425, 10.652], [-5.442, 1.1, 10.974], [-13.184, 1.1, 10.974], [-2.522, 1.1, 11.358], [-10.264, 1.1, 11.358], [-6.393, 3.907, 11.523], [-14.135, 3.907, 11.523], [-1.606, 3.892, 11.894], [-9.325, 3.879, 11.898], [-2.736, 2.617, 12.199], [-10.491, 2.615, 12.185], [-2.231, 5.409, 12.439], [-9.964, 5.403, 12.446], [-15.491, 3.662, 12.565], [-7.749, 3.578, 12.544], [-5.084, 1.317, 12.654], [-12.852, 1.295, 12.675], [-5.119, 4.124, 12.677], [-12.884, 4.11, 12.717], [-4.212, 2.744, 13.151], [-11.938, 2.724, 13.14], [-5.202, 5.545, 13.662], [-12.864, 5.527, 13.694], [-2.284, 5.548, 14.156], [-9.946, 5.509, 14.175], [-7.539, 3.88, 14.242], [-15.31, 3.91, 14.254], [-6.739, 5.426, 14.427], [-14.397, 5.427, 14.675], [-1.453, 4.147, 14.753], [-9.182, 4.073, 14.748], [-3.872, 5.585, 14.742], [-11.55, 5.51, 14.773], [-3.937, 2.803, 14.877], [-11.645, 2.715, 14.844], [-1.479, 1.386, 14.609], [-9.143, 1.304, 14.705], [-6.76, 2.63, 15.152], [-14.518, 2.642, 15.132], [-7.538, 1.078, 15.29], [-15.425, 1.184, 15.226], [-2.288, 2.756, 15.405], [-9.976, 2.672, 15.41], [-5.278, 2.812, 16.059], [-12.969, 2.669, 15.978], [-4.094, 5.586, 16.453], [-11.71, 5.477, 16.502], [-5.12, 1.298, 16.898], [-12.889, 1.132, 16.802], [-5.265, 4.348, 16.909], [-12.963, 4.192, 16.853], [-0.082, 0.515, 16.852], [-7.725, 0.532, 16.934], [-2.029, 2.49, 17.055], [-9.888, 2.388, 17.078], [-2.714, 5.404, 17.377], [-10.383, 5.279, 17.435], [-1.56, 0.974, 17.695], [-9.254, 0.91, 17.681], [-6.222, 5.725, 17.634], [-14.056, 5.486, 16.706], [-9.024, 6.553, 20.292], [-7.919, 9.239, 20.738], [-12.795, 8.749, 20.353], [-10.335, 9.222, 18.8], [-16.614, 6.658, 20.301], [-15.636, 9.452, 20.663], [-19.181, 6.247, 21.868], [-18.195, 9.329, 18.693], [-6.134, 6.028, 20.223], [-20.278, 8.865, 20.617], [-9.48, 6.814, 23.214], [-7.505, 9.09, 23.692], [-11.843, 5.952, 21.005], [-10.723, 9.716, 23.46], [-13.981, 4.714, 23.304], [-12.822, 7.492, 23.405], [-17.122, 4.724, 23.42], [-15.928, 7.483, 23.219], [-21.717, 6.181, 23.556], [-19.735, 8.812, 23.638], [-8.04, 4.787, 26.368], [-6.492, 7.594, 26.368], [-11.137, 4.787, 26.368], [-9.588, 7.594, 26.368], [-14.234, 4.787, 26.368], [-12.685, 7.594, 26.368], [-17.331, 4.787, 26.368], [-15.782, 7.594, 26.368], [-20.428, 4.787, 26.368], [-18.879, 7.594, 26.368], [-9.588, 3.669, 29.067], [-8.04, 6.476, 29.067], [-12.685, 3.669, 29.067], [-11.137, 6.476, 29.067], [-15.782, 3.669, 29.067], [-14.234, 6.476, 29.067], [-18.879, 3.669, 29.067], [-17.331, 6.476, 29.067], [-6.492, 3.669, 29.067], [-20.428, 6.476, 29.067]]}, "notes_on_the_results": {"warnings": ["The first layer's atoms have moved sideways against one another by 1.0 Å in rms, so that layer has turned or rearranged under the rest of the film, and the results are for that structure.", "The first layer has been pulled out of shape. For 1 of its 10 In, the nearest atom of the film's other layers is 4.95 Å away, against 3.18 Å as it was laid. Parting the film just behind that layer wasn't calculated.", "The film lies on a reconstruction that, when bare, is 0.28 J/m² above the other. The work to part assumes that the face has time to rebuild as it's bared, and would be 1.47 J/m² if it hadn't. A film that is laid cold may stay on the lower reconstruction, where it takes 0.75 J/m² to part.", "The face's reconstructions come from short searches, so the film or the bare face may prefer yet another.", "In every placing that PET-MAD tried, some atom left its layer, so this interface is not abrupt.", "To fit the cell, the film's area is changed by over 5%, and the work to part is that strained film's."], "why_null": "work_to_part_by_PET_MAD_J_per_m2 and given_back_as_sides_relax_J_per_m2 weren't calculated for the slabs that give the work to part. Values of work_of_adhesion_J_per_m2 and contact_angle_degrees that aren't known to be sound are left out."}, "run_times": ["search of a film's placings with PET-MAD (152 atoms): 204 s on 16 vCPUs (Intel Xeon).", "r²SCAN+rVV10 relaxation of a slab, 6 runs (40 to 152 atoms): 85 to 1,026 s each on 16 vCPUs (AMD EPYC, Intel Xeon).", "r²SCAN+rVV10 single point of a bare slab, 2 runs (112 atoms): 53 to 106 s each on 16 vCPUs (Intel Xeon).", "r²SCAN+rVV10 single point of a bare film in the DFT code, 2 runs (40 atoms): 46 to 79 s each on 16 vCPUs (Intel Xeon).", "r²SCAN+rVV10 single point of a joined cell, 2 runs (152 atoms): 101 to 106 s each on 16 vCPUs (AMD EPYC, Intel Xeon).", "r²SCAN+rVV10 single point of a crystal (28 atoms): 23 s on 16 vCPUs (Intel Xeon).", "HSE06 single point of a crystal (28 atoms): 81 s on 16 vCPUs (Intel Xeon).", "search of a film's placings with PET-MAD (152 atoms): 230 s on 16 vCPUs (AMD EPYC).", "r²SCAN+rVV10 relaxation of a joined cell, 2 runs (152 atoms): 238 to 1,791 s each on 16 vCPUs (Intel Xeon).", "r²SCAN+rVV10 relaxation of a bare slab, 2 runs (112 atoms): 185 to 1,063 s each on 16 vCPUs (Intel Xeon).", "r²SCAN+rVV10 relaxation of a bare film in the DFT code, 2 runs (40 atoms): 142 to 234 s each on 16 vCPUs (Intel Xeon)."]}